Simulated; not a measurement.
{"formula": "C8H9NO", "space_group": "P-1", "property": "spin–orbit splittings at the band edges", "method": {"name": "r²SCAN with spin–orbit coupling", "program": "dft", "known_error": "In our tests on 11 semiconductors with no atom heavier than tellurium, r²SCAN's split-off energies were typically 5% under the measured ones (in Carrier and Wei, arXiv:cond-mat/0403409), while its gaps are usually too narrow, and its spin splittings have had only one test against measurement (Sakano et al., arXiv:1205.3005)."}, "notes": ["The bands, and so the gap, were made self-consistent with spin–orbit coupling, with no atom moved.", "The crystal has an inversion, which with time reversal keeps every level twofold, so no band's spins are split.", "Coordinates of k are in the reciprocal axes of the conventional cell.", "The remaining notes are on the crystal's structure and ground state.", "In a crystal of molecules, the gap in r²SCAN+rVV10 was typically 35 to 45% narrower than by G₀W₀ in our tests."], "values": {"r²SCAN_gap_without_the_coupling_eV": 3.6, "r²SCAN_gap_with_the_coupling_eV": 3.6, "valence_top_at": "near k = (0, 0.08, 0.33)", "conduction_bottom_at": "zone-boundary point k = (0.5, 0, 0)", "valence_spin_splitting_meV": 0, "valence_spin_splitting_coefficient_α_eV_Å": 0, "conduction_spin_splitting_meV": 0, "conduction_spin_splitting_coefficient_α_eV_Å": 0}, "structure": {"cell": {"a": 6.615, "b": 6.785, "c": 7.647, "alpha": 94.41, "beta": 103.36, "gamma": 92.77}, "sites": [["C", "2i", 0.017, 0.4925, 0.2832], ["C", "2i", 0.0471, 0.6625, 0.1999], ["C", "2i", 0.175, 0.3624, 0.3214], ["C", "2i", 0.2341, 0.7069, 0.1524], ["C", "2i", 0.271, 0.8915, 0.0654], ["C", "2i", 0.2938, 0.1044, 0.5163], ["C", "2i", 0.3613, 0.4012, 0.2697], ["C", "2i", 0.3887, 0.5725, 0.1875], ["H", "2i", -0.0092, 0.1472, 0.4103], ["H", "2i", 0.0765, 0.2362, 0.827], ["H", "2i", 0.1278, 0.5391, 0.6771], ["H", "2i", 0.1586, 0.9996, 0.0814], ["H", "2i", 0.2597, 0.86, 0.9207], ["H", "2i", 0.4267, 0.9606, 0.1253], ["H", "2i", 0.4514, 0.1683, 0.5251], ["H", "2i", 0.4833, 0.2984, 0.2928], ["H", "2i", 0.4657, 0.3974, 0.8514], ["O", "2i", 0.2635, 0.9594, 0.5983], ["N", "2i", 0.1419, 0.1959, 0.4127]], "relaxed_in": "r²SCAN+rVV10", "starting_structure": "a measured one from the Crystallography Open Database"}, "ground_state": {"method": "r²SCAN+rVV10", "program": "dft", "energy_above_hull_meV_per_atom": 142, "magnetic_order": "none"}, "notes_on_the_results": {"notes": ["Without the coupling, neither edge is a threefold level that lies clear of the other bands, so no split-off energy is given.", "The remaining notes are on the crystal's structure and ground state.", "Its volume ends 6% smaller than in the measured structure from which it began. The calculation leaves out thermal and zero-point expansion."]}, "run_times": {"this_property": ["r²SCAN single point, 2 runs (38 atoms): 5 s (36 k-points) and 7 s (120 k-points) on 16 vCPUs.", "r²SCAN single point with band energies, 3 runs (38 atoms, 36 k-points): from 6 s (bands at 15 k-points) to 20 s (bands at 141 k-points) on 16 vCPUs (Intel Xeon), summing to 33 s.", "r²SCAN+SOC single point with band energies (38 atoms, 36 k-points, with a search for the band edges over many further k-points): 16 s on 16 vCPUs (AMD EPYC).", "Together these used 16 vCPU-minutes."]}}